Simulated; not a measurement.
{"formula": "InIr4Te8", "space_group": "F-43m", "property": "electric field gradients and quadrupole couplings", "method": {"name": "r²SCAN+rVV10", "program": "dft", "known_error": "These runs use's own PAW data, which differ from the ground state's."}, "notes": ["The gradients are for atoms at rest. Vzz is the tensor's principal value of largest size. A coupling is the size of eQVzz/h, for the isotope's tabulated quadrupole moment Q (Stone, IAEA, INDC(NDS)-0833, 2021). A site's number counts its element's sites in the structure's order.", "Spin–orbit coupling is left out, which can move the gradients at and beside In, Ir and Te. In our tests it moved some heavy elements' by next to nothing, and Bi's in Bi₂Se₃ by over half."], "caution": "Some of these results are doubtful; see the notes after them.", "values": {"sites": {"In": {"Vzz_1e21_V_per_m2": 0.0}, "Ir": {"Vzz_1e21_V_per_m2": -10.2, "asymmetry": 0.0, "Vzz_axis": "along ⟨111⟩", "isotope": "191Ir", "quadrupole_coupling_size_MHz": 201, "highest_NQR_line_MHz": 101}, "Te1": {"Vzz_1e21_V_per_m2": 17.6, "asymmetry": 0.0}, "Te2": {"Vzz_1e21_V_per_m2": -13.8, "asymmetry": 0.0}}}, "structure": {"cell": {"a": 11.322}, "sites": [["In", "4a", 0, 0, 0], ["Ir", "16e", 0.3778, 0.3778, 0.3778], ["Te", "16e", 0.1426, 0.1426, 0.1426], ["Te", "16e", 0.611, 0.611, 0.611]], "relaxed_in": "r²SCAN+rVV10", "starting_structure": "a calculated one from the Alexandria database"}, "ground_state": {"method": "r²SCAN+rVV10", "program": "dft", "energy_above_hull_meV_per_atom": 80, "magnetic_order": "none"}, "notes_on_the_results": {"notes": ["Among the atoms of Ir, Vzz lies along 4 different directions.", "By Löwdin's projections in the DFT code, Ir's d orbitals hold 8.13 electrons, and dxy + dx²−y² − (dxz + dyz)/2 − dz² is +0.02, with z along the axis of Vzz. These counts move charge from anions to cations, so they compare only between sites with like neighbours, and to about 0.03 electron. A positive imbalance makes Vzz more positive, but uneven p orbitals, which aren't counted, often outweigh it.", "The gradient at Ir is less sure than the known error says.", "At Te1 and Te2, a coarser mesh of k-points may change the gradient by up to a quarter, or by 0.04 × 10²¹ V/m² where it is small.", "The remaining notes are on the crystal's structure and ground state.", "The ground state's Fermi level lies less than 0.1 eV below a gap of about 0.6 eV, with 1 hole between them for every 13 atoms.", "Spin–orbit coupling takes the ground state's density of states at the Fermi level from 0.83 to 0.44 per eV per atom. So large a change may come from a sharp peak, and is then unreliable."]}, "run_times": {"this_property": ["r²SCAN+rVV10 single point with electric field gradients (13 atoms, 8×8×8 k-mesh): 76 s on 4 vCPUs (Intel Xeon).", "r²SCAN+rVV10 single point with electric field gradients on a coarser k-mesh as a check (13 atoms, 6×6×6 k-mesh): 74 s on 4 vCPUs (Intel Xeon).", "r²SCAN+rVV10 single point (13 atoms, 6×6×6 k-mesh): 63 s on 4 vCPUs (Intel Xeon).", "Together these used 14 vCPU-minutes."]}}